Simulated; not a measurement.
{"formula": "CuAsTeO6", "space_group": "P-31c", "property": "electric field gradients and quadrupole couplings", "method": {"name": "r²SCAN+U (U = 3 eV on Cu)", "program": "dft", "known_error": "In our tests on 74 crystals, none a known magnet or with a U, 83 quadrupole couplings lay typically 10% from the measured ones, but small ones can be far off, and in four salts with nearly degenerate d orbitals Fe's Mössbauer splittings were mostly 1.6 to 3 times too large."}, "notes": ["The gradients are for atoms at rest. Vzz is the tensor's principal value of largest size. A coupling is the size of eQVzz/h, for the isotope's tabulated quadrupole moment Q (Stone, IAEA, INDC(NDS)-0833, 2021).", "Spin–orbit coupling is left out, which can move the gradients at and beside Te. In our tests it moved some heavy elements' by next to nothing, and Bi's in Bi₂Se₃ by over half."], "caution": "Some of these results are doubtful; see the notes after them.", "values": {"sites": {"Cu": {"Vzz_1e21_V_per_m2": -1.85, "asymmetry": 0.0, "Vzz_axis": "along c", "isotope": "63Cu", "quadrupole_coupling_size_MHz": 9.85, "highest_NQR_line_MHz": 4.92}, "As": {"Vzz_1e21_V_per_m2": 2.12, "asymmetry": 0.0, "isotope": "75As", "quadrupole_coupling_size_MHz": 16.0, "highest_NQR_line_MHz": 7.98}, "Te": {"Vzz_1e21_V_per_m2": 5.69, "asymmetry": 0.0}, "O": {"Vzz_1e21_V_per_m2": -12.9, "asymmetry": 0.71, "isotope": "17O", "quadrupole_coupling_size_MHz": 8.0, "highest_NQR_line_MHz": 2.22}}}, "structure": {"cell": {"a": 4.997, "c": 9.517}, "sites": [["Cu", "2b", 0, 0, 0], ["As", "2c", "1/3", "2/3", 0.25], ["Te", "2d", "2/3", "1/3", 0.25], ["O", "12i", 0.0139, 0.376, 0.1401]], "relaxed_in": "r²SCAN+U (U = 3 eV on Cu)", "starting_structure": "a calculated one from the Alexandria database"}, "ground_state": {"method": "r²SCAN+U", "program": "dft", "energy_above_hull_meV_per_atom": 91, "magnetic_order": "none"}, "notes_on_the_results": {"notes": ["By Löwdin's projections, Cu's d orbitals hold 9.89 electrons, and dxy + dx²−y² − (dxz + dyz)/2 − dz² is −0.02, with z along the axis of Vzz. These counts move charge from anions to cations, so they compare only between sites with like neighbours, and to about 0.03 electron. A positive imbalance makes Vzz more positive, but uneven p orbitals, which aren't counted, often outweigh it.", "At As, Te and O, a coarser mesh of k-points may change the gradient by up to a quarter, or by 0.04 × 10²¹ V/m² where it is small.", "The remaining notes are on the crystal's structure and ground state.", "The crystal comes out as a metal with its U, which suits insulators: a U favours moments, and an order of charges or orbitals that would open a gap can be missed."]}, "run_times": {"this_property": ["r²SCAN+U single point with electric field gradients, 2 runs (18 atoms): 12 s (600 k-points) and 17 s (1,183 k-points) on 16 vCPUs (AMD EPYC).", "r²SCAN+U single point (18 atoms, 600 k-points): 14 s on 16 vCPUs (AMD EPYC).", "Together these used 11 vCPU-minutes."]}}